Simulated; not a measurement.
{"formula": "Na5AgP2", "space_group": "P6_3/mmc", "property": "electric field gradients and quadrupole couplings", "method": {"name": "r²SCAN", "program": "dft", "known_error": "In our tests on 74 crystals, 83 quadrupole couplings of various elements lay typically 10% from the measured ones, and within 25% four times in five, though small ones can be far off."}, "notes": ["The gradients are for atoms at rest. Vzz is the tensor's principal value of largest size. A coupling is the size of eQVzz/h, for the isotope's tabulated quadrupole moment Q (Stone, IAEA, INDC(NDS)-0833, 2021). A site's number counts its element's sites in the structure's order."], "values": {"sites": {"Na1": {"Vzz_1e21_V_per_m2": 0.52, "asymmetry": 0.0, "Vzz_axis": "along c", "isotope": "23Na", "quadrupole_coupling_size_MHz": 1.3, "highest_NQR_line_MHz": 0.652}, "Na2": {"Vzz_1e21_V_per_m2": 2.02, "asymmetry": 0.0, "Vzz_axis": "along c", "isotope": "23Na", "quadrupole_coupling_size_MHz": 5.08, "highest_NQR_line_MHz": 2.54}, "Na3": {"Vzz_1e21_V_per_m2": -0.21, "asymmetry": 0.0, "Vzz_axis": "along c (towards a neighbouring P)", "isotope": "23Na", "quadrupole_coupling_size_MHz": 0.521, "highest_NQR_line_MHz": 0.261}, "Ag": {"Vzz_1e21_V_per_m2": -26.7, "asymmetry": 0.0}, "P": {"Vzz_1e21_V_per_m2": 1.91, "asymmetry": 0.0}}}, "structure": {"cell": {"a": 4.991, "c": 17.42}, "sites": [["Na", "2c", "1/3", "2/3", 0.25], ["Na", "4e", 0, 0, 0.1337], ["Na", "4f", "1/3", "2/3", 0.0511], ["Ag", "2d", "1/3", "2/3", 0.75], ["P", "4f", "1/3", "2/3", 0.6136]], "relaxed_in": "r²SCAN", "starting_structure": "a calculated one from the Alexandria database"}, "ground_state": {"method": "r²SCAN", "program": "dft", "energy_above_hull_meV_per_atom": 19, "magnetic_order": "none"}, "notes_on_the_results": {"notes": ["The remaining notes are on the crystal's structure and ground state.", "At its size, the gap in r²SCAN is typically 20 to 40% too narrow, by our tests, and can be under half the real one."]}, "run_times": {"this_property": ["r²SCAN single point with electric field gradients (16 atoms, 192 k-points): 8 s on 4 vCPUs (AMD EPYC)."]}}